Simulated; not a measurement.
{"formula": "Sc2NS", "space_group": "P6_3/mmc", "property": "electric field gradients and quadrupole couplings", "method": {"name": "r²SCAN", "program": "dft", "known_error": "In our tests on 74 crystals, 83 quadrupole couplings of various elements lay typically 10% from the measured ones, and within 25% four times in five, though small ones can be far off."}, "notes": ["The gradients are for atoms at rest. Vzz is the tensor's principal value of largest size. A coupling is the size of eQVzz/h, for the isotope's tabulated quadrupole moment Q (Stone, IAEA, INDC(NDS)-0833, 2021)."], "caution": "Some of these results are doubtful; see the notes after them.", "structure": {"cell": {"a": 3.361, "c": 11.735}, "sites": [["Sc", "4f", "1/3", "2/3", 0.6011], ["N", "2a", 0, 0, 0], ["S", "2c", "1/3", "2/3", 0.25]], "relaxed_in": "r²SCAN", "starting_structure": "a calculated one, made by putting other elements into a structure from the Materials Project or the Crystallography Open Database and relaxing it with the learned potential PET-OMat"}, "values": {"sites": {"Sc": {"Vzz_1e21_V_per_m2": -0.01}, "N": {"Vzz_1e21_V_per_m2": 0.11, "asymmetry": 0.0, "isotope": "14N", "quadrupole_coupling_size_MHz": 0.056, "highest_NQR_line_MHz": 0.042}, "S": {"Vzz_1e21_V_per_m2": 3.12, "asymmetry": 0.0, "isotope": "33S", "quadrupole_coupling_size_MHz": 5.23, "highest_NQR_line_MHz": 2.62}}}, "ground_state": {"method": "r²SCAN", "program": "dft", "energy_above_hull_meV_per_atom": 36, "magnetic_order": "none"}, "notes_on_the_results": {"notes": ["At N and S, a coarser mesh of k-points may change the gradient by up to a quarter, or by 0.04 × 10²¹ V/m² where it is small.", "At Sc the asymmetry comes out as 0.00, with Vzz along c, and 45Sc's coupling and highest NQR line as 0.07 and 0.015 MHz. Only Vzz is given as a value, and it shows only that the gradient is near zero, since in a metal so small a one may be mostly the k-mesh's noise."]}, "run_times": {"this_property": ["r²SCAN single point with electric field gradients (8 atoms, 4,032 k-points): 5 s on 16 vCPUs (AMD EPYC).", "r²SCAN single point with electric field gradients (8 atoms, 2,166 k-points): 9 s on 4 vCPUs (AMD EPYC).", "Together these used 1.9 vCPU-minutes."]}}